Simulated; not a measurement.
{"formula": "Rh3S8", "space_group": "P2_1/c", "property": "relaxed structure and formation energy", "method": {"name": "r²SCAN", "program": "dft", "known_error": "On compounds other than oxides and halides in our tests, it missed measured formation enthalpies by 0.06 eV per atom and volumes by 1.6% on average. Its competing phases and elements may have used any of our builds. Put on one zero, their energies agreed within 0.13 meV per atom in nine of ten, but about one magnetic run in fifty ended in another state."}, "notes": ["A learned potential took the relaxation's first steps, and DFT finished it. No distortion of lower symmetry was looked for, except any that an order of spins or orbitals brings, so the crystal may be unstable against one.", "The hull is built from a list of measured and predicted phases of these elements, in the same method. Most of those were relaxed by a learned potential and then loosely by DFT, which in a few left the potential's cell as it was.", "In our tests the cohesive energies of 22 transition metals missed by 0.4 eV per atom on average, and a compound carries its elements' errors in proportion.", "The states at the Fermi level are averaged over about 0.1 eV.", "A label such as Rh1 counts that element's sites, in the structure's order.", "The formation energy is relative to fcc Rh and orthorhombic S₈."], "structure": {"cell": {"a": 5.681, "b": 5.684, "c": 12.677, "beta": 115.95}, "sites": [["Rh", "2a", 0, 0, 0], ["Rh", "4e", 0.2439, 0.0121, 0.7491], ["S", "4e", 0.1569, 0.1085, 0.5521], ["S", "4e", 0.1935, 0.1001, 0.303], ["S", "4e", 0.302, 0.6106, 0.6958], ["S", "4e", 0.3397, 0.6, 0.4453]], "relaxed_in": "r²SCAN", "before_relaxation": {"source": "a guess, made by putting other elements into another crystal's structure, and relaxing or resizing it with learned potentials", "space_group": "P2_1/c", "cell": {"a": 5.674, "b": 5.669, "c": 12.714, "beta": 116.36}, "sites": [["Rh", "2a", 0, 0, 0], ["Rh", "4e", 0.2424, 0.0076, 0.75], ["S", "4e", 0.1586, 0.1081, 0.5528], ["S", "4e", 0.195, 0.106, 0.3041], ["S", "4e", 0.3016, 0.6095, 0.6951], ["S", "4e", 0.3386, 0.6042, 0.4466]]}}, "values": {"formation_energy_eV_per_atom": -0.496, "energy_above_hull_meV_per_atom": 0, "cohesive_energy_eV_per_atom": 4.13, "band_gap_eV": 0.0, "states_at_fermi_level_per_eV_per_atom": 0.36, "unenhanced_sommerfeld_coefficient_mJ_per_K2_per_mol_of_atoms": 0.85, "density_g_per_cm3": 5.1, "volume_Å3_per_atom": 16.73, "magnetic_order": "none", "dimensions_of_bonding": 3, "is_polar": false, "nearest_neighbours_Å": {"S–S": 2.08, "Rh–S": 2.36}, "neighbours": {"Rh1": "6 S (2 at 2.38, 2 at 2.39 and 2 at 2.40 Å) [RhS₆ octahedron, angles 86 to 94°]", "Rh2": "6 S at 2.36 to 2.44 Å [RhS₆ octahedron, angles 85 to 95°]", "S1": "1 S at 2.09 Å and 2 Rh at 2.38 and 2.39 Å", "S2": "1 S at 2.10 Å and 2 Rh at 2.36 Å", "S3": "1 S at 2.10 Å and 3 Rh (1 at 2.40, 1 at 2.42 and 1 at 2.44 Å)", "S4": "1 S at 2.08 Å and 2 Rh at 2.39 Å"}, "shortest_distances_of_other_pairs_Å": {"Rh–Rh": 3.97}, "lowest_mixture_of_other_formulas": [{"formula": "RhS2", "space_group": "Pnma", "share_of_atoms": 0.818, "formation_energy_eV_per_atom": -0.568, "structure_is_by_analogy": true}, {"formula": "S", "share_of_atoms": 0.182}], "energy_above_that_mixture_meV_per_atom": -32}, "notes_on_the_results": {"notes": ["Through its 6 S, each Rh shares corners with 8 Rh (Rh–S–Rh 113 to 115°).", "Another structure of this formula, one built by analogy with a form of Ir₃S₈, in space group R-3, lies 5 meV per atom above the crystal, which counts as a tie, and has nearly the same volume.", "The relaxed crystal is itself among the listed phases, one built by analogy with a form of Rh₃Se₈.", "No lower state came from starting with parallel or opposed spins. The first, coarse run had moments, which died in the relaxation.", "Its Fermi level lies about 0.3 eV above a gap of about 0.5 eV, with 2 electrons between them for every 22 atoms."]}, "run_times": {"relaxation_and_ground_state": ["The learned potential PET-MAD, first guess at the structure, which DFT may not use (22 atoms): 18 s on 4 vCPUs (AMD EPYC).", "r²SCAN single point (22 atoms, 24 k-points, spin-polarised): 21 s on 4 vCPUs (Intel Xeon).", "r²SCAN single point, 11 runs: from 4 s (22 atoms, 100 k-points, light settings) to 33 s (22 atoms, 100 k-points, spin-polarised, light settings) on 16 vCPUs, summing to 3.6 min.", "r²SCAN relaxation, 2 runs (22 atoms, 100 k-points, spin-polarised, 5 steps): 35 to 45 s each on 16 vCPUs (Intel Xeon).", "r²SCAN single point with band energies (22 atoms, 120 k-points, bands at 189 k-points): 50 s on 16 vCPUs (Intel Xeon).", "Together these used 95 vCPU-minutes."]}}